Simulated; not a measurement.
{"title": "Diffusion of Fe through HfC, by C vacancies", "series": ["Fe in conducting carbides, on a non-metal's site", "Guests in HfC, on the C site"], "method": "Plane-wave PAW DFT in our DFT code, in a neutral periodic cell of the ideal crystal, of fixed size, at 0 K, with no zero-point energy or spin–orbit coupling. The learned potential PET-OMat-S 1.0 proposed starting structures, and gives none of the values. r²SCAN relaxed them with quicker settings: a 2×2×2 k-mesh, a smearing of 0.2 eV, coarser grids, larger cores for a host's late metals, and plane waves that fade out around 390 eV. r²SCAN's energies are single points at those structures, on a 5×5×5 mesh (interpolated from a coarser one) with that cutoff at 510 eV and a search for lower electronic and magnetic states, and are extrapolated from a smearing of 0.1 eV to none. PBEsol, RPBE and optB86b-vdW gave single points on the coarse mesh, with spin only where r²SCAN has moments and with those structures stretched to each one's own lattice, and take r²SCAN's correction for the mesh.", "search": "The potential found 8 forms and tried 59 paths between them. r²SCAN then made 10 relaxations, screened the saddles that could matter by single points, and made 6 climbing-image elastic bands, from bent starts. No saddle's vibrations were calculated. The search allows one vacancy, within 6.0 Å of the guest, and at most one host atom on a wrong site, so it leaves out clusters of vacancies. This is diffusion through the perfect lattice, while in a real film grain boundaries are often much faster.", "definitions": "The migration barrier is the highest saddle of the lowest path found on which the guest can travel without end, over the defect's lowest form. The pair has to travel as a whole, so the vacancy must also get round the guest, or leave it and come back. A binding energy is positive where the two attract. The activation energies are the highest saddle over the lone guest on its site, with and without the cost of making the vacancy, and hold at low temperature while few guests are paired. But where a vacancy costs less than the binding energy, most guests on these sites are paired in equilibrium, so the one with equilibrium vacancies counts from the pair, and equals the migration barrier. Clusters aren't allowed for. A guest that prefers another sort of site has to pay that difference too. A removed host atom goes to a reservoir at either of two limits. Each is where the host meets that pure element (hexagonal close-packed Hf; diamond) or, if that comes first, where the other element's vacancies cost nothing. Each method has its own limits, which are named as in r²SCAN. These are outer bounds, which ignore antisites, the host's other compounds and any that the guest would form. A relaxation volume is by how much the defect would swell a free crystal, and directions are on the conventional cell's three axes.", "known_errors": "Against measurements, the main method's activation energies with equilibrium vacancies, taken at a pure element's chemical potential or midway between the two and not at these records' narrower limits, were 51% off on average (2.25 eV, and at worst 101% too high, for Mo in MoSi₂) for 10 cases in TiC, ZrC, NbC, NiAl, MoSi₂, TiSi₂, CoSi₂ and TiN, and 9 were too high. That misses our mark for the values. The other functionals erred alike. The cell's size and the search's limits explain a part. The rest, which wasn't tested, is probably that real samples are off stoichiometry, and diffuse by clusters of defects or along boundaries. So diffusion in a real film may be many decades faster. The barrier wasn't checked apart from the other terms. In tests, a final mesh 1.6 times as dense moved 9 barriers by 0.01 eV on average (0.4% of their size, and 0.03 eV at most), and 21 vacancies' formation energies by 0.03 eV on average (1.4% of their size, and 0.13 eV at most). Cells of twice the size moved 14 barriers by 0.09 eV on average (3.0% of their size, and 0.39 eV at most), and 12 vacancies' formation energies by 0.07 eV on average (2.3% of their size, and 0.29 eV at most). VASP in our DFT code's place moved 7 barriers by 0.01 eV on average (0.3% of their size, and 0.02 eV at most), and 4 vacancies' formation energies by 0.01 eV on average (0.3% of their size, and 0.02 eV at most). The search can miss a lower path or form. Of 53 routes that a test searched again, twice as hard and with other potentials, 4 ended with a saddle or a resting form over 0.1 eV lower, and 2 with one that much higher, by up to 23% of the barrier. Binding energies are less sure in proportion. The denser mesh moved 7 of them by 0.03 eV on average (9% of their size, and 0.06 eV at most), and the larger cells moved 10 by 0.04 eV (10%, and 0.14 eV at most).", "host": {"name": "HfC", "structure": "rock salt", "space_group": "Fm-3m (225)", "r²SCAN lattice constants, Å": [4.641, 4.641, 4.641], "r²SCAN bulk modulus, GPa": 245, "supercell": "128 sites, at least 13.13 Å from their images", "formation energy, eV per atom": {"r²SCAN": -1.14, "PBEsol": -1.0, "RPBE": -0.97, "optB86b-vdW": -1.05}, "r²SCAN mean Bader charges, e": {"Hf": 2.07, "C": -2.07}, "r²SCAN chemical potentials, in eV from the pure elements'": {"Hf-rich (where C vacancies cost nothing)": {"Hf": -0.84, "C": -1.44}, "C-rich": {"Hf": -2.28, "C": 0.0}}}, "values": {"migration barrier, eV": {"r²SCAN": 2.85, "PBEsol": 2.26, "RPBE": 2.34, "optB86b-vdW": 2.45}, "vacancy's formation energy, eV": {"against pure C": {"r²SCAN": 1.44, "PBEsol": 1.22, "RPBE": 1.12, "optB86b-vdW": 1.42}, "Hf-rich (where C vacancies cost nothing)": {"r²SCAN": 0.0, "PBEsol": 0.0, "RPBE": 0.0, "optB86b-vdW": 0.0}, "C-rich": {"r²SCAN": 1.44, "PBEsol": 1.22, "RPBE": 1.12, "optB86b-vdW": 1.42}}, "activation energy with equilibrium vacancies, eV": {"Hf-rich (where C vacancies cost nothing)": {"r²SCAN": 2.85, "PBEsol": 2.26, "RPBE": 2.34, "optB86b-vdW": 2.45}, "C-rich": {"r²SCAN": 4.14, "PBEsol": 3.18, "RPBE": 3.25, "optB86b-vdW": 3.6}}, "binding energy of the lowest pair, eV": {"r²SCAN": 0.15, "PBEsol": 0.29, "RPBE": 0.21, "optB86b-vdW": 0.26}, "activation energy at a fixed concentration of vacancies, eV": {"r²SCAN": 2.7, "PBEsol": 1.97, "RPBE": 2.13, "optB86b-vdW": 2.18}, "r²SCAN binding energy of a pair 5.68 Å apart, eV": 0.15, "the path's highest hop that moves the guest": {"in which": "the guest moves 2.97 Å", "its top over the lowest pair, eV": {"r²SCAN": 0.46, "PBEsol": 0.26, "RPBE": 0.4, "optB86b-vdW": 0.4}}, "directions": "That barrier is for travel in all three dimensions.", "agreement": "r²SCAN, PBEsol, RPBE and optB86b-vdW put the migration barrier from 2.26 to 2.85 eV, a spread of 21% of r²SCAN's value."}, "rates": {"about": "Each is log₁₀ of a rate in s⁻¹, as ν exp(−E/kT) with that functional's energy. ν is 16 THz, the frequency in a sine-shaped well of the limiting hop's r²SCAN height, length and mass. That leaves out the entropy and the number of equivalent hops, which can add two or more decades, and an error of 0.1 eV is 0.75 decades at 400 °C.", "one pair's passages over the highest saddle": {"100 °C": {"r²SCAN": -25.3, "PBEsol": -17.3, "RPBE": -18.4, "optB86b-vdW": -19.9}, "400 °C": {"r²SCAN": -8.1, "PBEsol": -3.7, "RPBE": -4.3, "optB86b-vdW": -5.1}, "800 °C": {"r²SCAN": -0.2, "PBEsol": 2.6, "RPBE": 2.2, "optB86b-vdW": 1.7}}}, "the lowest form, in r²SCAN": {"form": "The guest is on a site of C, 0.16 Å from its centre. Empty site: C (3.1 Å from the guest).", "guest's nearest atoms' distances, Å": {"Hf": [2.45, 2.45, 2.52, 2.52, 2.59, 2.59], "C": [3.19, 3.19]}, "guest's moment, μB": 2.35, "relaxation volume, Å³": 12.2, "atoms around the guest (x y z from it, Å)": "Hf 0.00 -0.23 2.44; Hf 0.00 2.44 -0.23; Hf 2.51 -0.12 -0.12; Hf -2.52 -0.12 -0.12; Hf 0.00 -2.58 -0.11; Hf 0.00 -0.11 -2.58; C 2.30 -0.11 2.21; C 2.30 2.21 -0.11; C -2.30 -0.10 2.21; C -2.30 2.21 -0.10; C 0.00 -2.43 2.24; C 0.00 2.24 -2.43; C -2.32 -2.43 -0.11; C -2.32 -0.11 -2.43; C 2.32 -2.43 -0.11; C 2.32 -0.11 -2.43; C 0.00 -2.44 -2.44"}, "the highest saddle, in r²SCAN": {"on a hop in which": "an atom of C moves 2.1 Å", "that atom's nearest atoms' distances, Å": {"Fe": [1.87], "Hf": [2.16, 2.18, 2.18], "C": [2.28]}, "guest's nearest atoms' distances, Å": {"C": [1.87], "Hf": [2.43]}, "guest's Bader charge, e": -0.64, "guest's Bader volume, Å³": 14.7, "guest's moment, μB": 2.03, "relaxation volume, Å³": 17.3, "guest's moment in the other methods, μB": {"PBEsol": 1.02, "RPBE": 1.46, "optB86b-vdW": 1.12}, "atoms around the guest (x y z from it, Å)": "C -1.14 0.91 1.17; Hf 0.38 0.01 2.40; Hf -2.41 0.07 -0.39; Hf 0.21 -2.45 -0.18; Hf 0.18 2.52 -0.26; Hf 0.18 0.09 -2.62; Hf 2.63 0.09 -0.16; C -2.13 -2.21 -0.17; C 0.19 -2.22 2.17; C -2.17 2.42 -0.19; C -2.17 0.09 -2.55; C 2.54 0.10 2.18; C 0.18 -2.25 -2.50; C 2.51 -2.25 -0.17; C 2.48 2.40 -0.15; C 0.18 2.42 -2.48"}, "path": {"about": "Energies here are r²SCAN's with the quicker settings, over form A, which is the lowest with the final ones. These hops can be repeated without end, and each round advances the guest by 1.64 Å along [1 0 -1] on average.", "forms": {"A": {"energy, eV": 0.0, "form": "The guest is on a site of C, 0.16 Å from its centre. Empty site: C (3.1 Å from the guest)."}, "B": {"energy, eV": 2.1, "form": "The guest is on a site of C, 0.15 Å from its centre. Empty or shared sites: C (3.2 Å from the guest), C (3.2 Å from the guest). An atom of C (1.9 Å from the guest) lies off the sites, 1.53 Å from an atom of C."}}, "hops": [{"from": "A", "to": "B", "in which": "an atom of C moves 2.1 Å", "top, eV": 2.8}, {"from": "B", "to": "A", "in which": "an atom of C moves 2.1 Å", "top, eV": 2.8}, {"from": "A", "to": "A", "in which": "the guest moves 2.97 Å", "top, eV": 0.42}]}, "run_times": ["r²SCAN relaxation of the perfect supercell, in our DFT code (128 atoms): 133 s on 16 vCPUs (AMD EPYC).", "r²SCAN single points at the full cutoff, on the fine mesh with a search for lower electronic states, and on the coarse mesh, in our DFT code, 2 runs (127 to 128 atoms): 706 to 768 s each on 32 vCPUs (AMD EPYC).", "single points in PBEsol, RPBE, optB86b-vdW, in our DFT code, 2 runs (127 to 128 atoms): 260 to 423 s each on 8 vCPUs (AMD EPYC).", "relaxations of a reference crystal or molecule in each functional, in our DFT code, 8 runs (2 to 8 atoms): 5 to 22 s each on 8 vCPUs (AMD EPYC).", "a search for forms and paths with the learned potential PET-OMat-S 1.0, which only proposes structures (127 atoms): 822 s on 8 vCPUs (Intel Xeon).", "a stretch of the search for the lowest path, which is many r²SCAN relaxations and elastic bands, in our DFT code (127 atoms): 951 s on one H100.", "r²SCAN single points at the full cutoff, on the fine mesh with a search for lower electronic states, and on the coarse mesh, in our DFT code, 5 runs (127 to 128 atoms): 42 to 60 s each on one H100.", "single points in PBEsol, RPBE, optB86b-vdW, in our DFT code, 2 runs (127 to 128 atoms): 37 to 156 s each on one H100.", "a search for single sites' forms with the learned potential PET-OMat-S 1.0, which only proposes structures, 2 runs (127 to 128 atoms): 123 to 535 s each on 4 vCPUs (AMD EPYC).", "r²SCAN relaxations of one site, in our DFT code, 2 runs (127 to 128 atoms): 105 to 884 s each on 8 vCPUs (AMD EPYC, AMD EPYC 9755)."]}